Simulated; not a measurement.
{"formula": "TlCaIO6", "space_group": "P-31c", "property": "Bader charges", "method": {"name": "r²SCAN, with Bader's analysis of the density", "program": "our DFT code", "known_error": "In our tests on over 100 crystals, our DFT code's and VASP's mean charges of an element differed by 0.01 e in the median, and by about 0.3 e at most, in perchlorates, where our DFT code's match a calculation with all the electrons."}, "notes": ["A Bader charge is not an oxidation state: in a salt it's usually smaller, and in an alloy it also counts how the atoms share the space.", "Our own script averages the atoms' charges, and gives any maximum of the density on a bond between two like atoms of a non-metal or metalloid to those atoms.", "The values leave out spin–orbit coupling.", "The remaining notes are on the crystal's structure and ground state.", "The gap in r²SCAN is typically 20 to 30% too narrow, by our tests."], "values": {"mean_charges_e": {"Tl": 1.69, "Ca": 1.69, "I": 3.63, "O": -1.17}, "mean_basin_volumes_Å3": {"Tl": 16.0, "Ca": 12.6, "I": 8.4, "O": 14.8}}, "structure": {"cell": {"a": 5.497, "c": 9.611}, "sites": [["Tl", "2c", "1/3", "2/3", 0.25], ["Ca", "2b", 0, 0, 0], ["I", "2d", "2/3", "1/3", 0.25], ["O", "12i", 0.0502, 0.3866, 0.6374]], "relaxed_in": "r²SCAN", "starting_structure": "a calculated one from the Alexandria database"}, "ground_state": {"method": "r²SCAN", "program": "our DFT code", "energy_above_hull_meV_per_atom": 8, "magnetic_order": "none"}, "run_times": {"this_property": ["Our DFT code, r²SCAN single point with Bader charges (18 atoms, 196 k-points): 14 s on 4 vCPUs (AMD EPYC)."]}}